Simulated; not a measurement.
{"formula": "Ti2FeIr9", "space_group": "P4/mmm", "property": "magnetic ground state among collinear orders", "method": {"name": "r²SCAN", "program": "dft", "known_error": "On metals of V to Ni other than oxides and halides in our tests, it told rightly whether a magnet has a net moment or is an antiferromagnet in 82 of 96, made strong magnets' net moments 14% too large on average, and gave moments to 13 of 22 that have no magnetic order. Its competing phases and elements may have used any of our builds. Put on one zero, their energies agreed within 0.13 meV per atom in nine of ten, but about one magnetic run in fifty ended in another state."}, "notes": ["The moments are spins alone, and a site's is that within a sphere whose radius is about 0.4 of its atom's shortest bond.", "A label such as Ir1 counts that element's sites, in the structure's order.", "The values with spin–orbit coupling rest on a further run, with no atom moved and the spins started along c. All the others leave it out.", "The polarisation is averaged over about 0.1 eV.", "Moments that are too large can reverse the polarisation's sign, as they do in iron.", "r²SCAN puts the magnetic metals Cr, Fe and Co too low in energy beside many of their compounds, so one that has been made can seem unstable, most of all where that element is among its competing phases.", "In our tests r²SCAN made most magnetic metals' net moments too large, a few by over half. A weak moment can be several times too large, and even a large one may not be real."], "caution": "Some of these results are doubtful; see the notes after them.", "structure": {"cell": {"a": 3.837, "c": 11.509}, "sites": [["Ti", "2g", 0, 0, 0.3321], ["Fe", "1a", 0, 0, 0], ["Ir", "1c", 0.5, 0.5, 0], ["Ir", "2e", 0, 0.5, 0.5], ["Ir", "2h", 0.5, 0.5, 0.3327], ["Ir", "4i", 0, 0.5, 0.1645]], "relaxed_in": "r²SCAN", "starting_structure": "a calculated one from the Alexandria database"}, "values": {"magnetic_order": "ferromagnetic", "kind_of_order_is_decided_in_this_method": true, "net_moment_μB_per_formula_unit": 3.11, "magnetisation_T": 0.21, "site_moments_μB": {"Fe": 3.22, "Ir1": 0.06, "Ir2": -0.05, "Ir3": -0.03, "Ir4": 0.08}, "spin_polarisation_at_fermi_level_percent": 23, "with_spin_orbit": {"sizes_of_spin_moments_μB": {"Fe": 3.22}, "net_spin_moment_μB_per_formula_unit": 3.23}, "without_it_on_the_same_k_points": {"sizes_of_spin_moments_μB": {"Fe": 3.24}, "net_spin_moment_μB_per_formula_unit": 3.24}, "list_of_orders": [{"order": "parallel spins", "energy_meV_per_magnetic_atom": 0}, {"order": "spins opposed in none of the Fe–Fe pairs at 3.84 Å and all at 11.51 Å", "energy_meV_per_magnetic_atom": 10.0}, {"order": "spins opposed in half of the Fe–Fe pairs at 3.84 Å and all at 11.51 Å", "energy_meV_per_magnetic_atom": 30}, {"order": "spins opposed in 1/4 of the Fe–Fe pairs at 3.84 Å and none at 11.51 Å", "energy_meV_per_magnetic_atom": 35}, {"order": "spins opposed in all of the Fe–Fe pairs at 3.84 Å and all at 11.51 Å", "energy_meV_per_magnetic_atom": 109}]}, "ground_state": {"method": "r²SCAN", "program": "dft", "energy_above_hull_meV_per_atom": 11}, "notes_on_the_results": {"notes": ["By their coarse meshes of k-points, the list's energies can be several meV off.", "This is the lowest state found from eight collinear starts. The list's distances and energies, per Fe, are from rougher runs with fewer k-points, on the structure relaxed from parallel spins. With the full k-points, and relaxed only where that promised a gain, the best other state lies 8.2 meV per Fe higher. The list leaves out further states, from +36 up."]}}